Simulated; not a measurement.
{"formula": "Ca2PdZn6", "space_group": "P-3m1", "property": "Bader charges", "method": {"name": "r²SCAN, with Bader's analysis of the density", "program": "our DFT code", "known_error": "In our tests on over 100 crystals, our DFT code's and VASP's mean charges of an element differed by 0.01 e in the median, and by about 0.3 e at most, in perchlorates, where our DFT code's match a calculation with all the electrons."}, "notes": ["A Bader charge is not an oxidation state: in a salt it's usually smaller, and in an alloy it also counts how the atoms share the space.", "Our own script averages the atoms' charges, and gives any maximum of the density on a bond between two like atoms of a non-metal or metalloid to those atoms.", "Electrons between the atoms, as in an electride, count as an atom's unless the density has a maximum there."], "structure": {"cell": {"a": 5.62, "c": 5.949}, "sites": [["Ca", "2d", "1/3", "2/3", 0.1387], ["Pd", "1a", 0, 0, 0], ["Zn", "6i", 0.1749, 0.8251, 0.6641]], "relaxed_in": "r²SCAN", "starting_structure": "a calculated one from the Alexandria database"}, "values": {"mean_charges_e": {"Ca": 1.36, "Pd": -1.1, "Zn": -0.27}, "mean_basin_volumes_Å3": {"Ca": 13.9, "Pd": 24.5, "Zn": 18.4}}, "ground_state": {"method": "r²SCAN", "program": "our DFT code", "energy_above_hull_meV_per_atom": 41, "magnetic_order": "none"}, "run_times": {"this_property": ["Our DFT code, r²SCAN single point with Bader charges (9 atoms, 675 k-points): 22 s on 4 vCPUs (AMD EPYC)."]}}